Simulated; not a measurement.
{"formula": "Ag7Al3", "space_group": "Pm", "property": "Bader charges", "method": {"name": "r²SCAN, with Bader's analysis of the density", "program": "our DFT code", "known_error": "In our tests on over 100 crystals, our DFT code's and VASP's mean charges of an element differed by 0.01 e in the median, and by about 0.3 e at most, in perchlorates, where our DFT code's match a calculation with all the electrons."}, "notes": ["Sites are numbered by element in the order of the structure's list, and are given only where an element's atoms differ by 0.05 e or more.", "A Bader charge is not an oxidation state: in a salt it's usually smaller, and in an alloy it also counts how the atoms share the space.", "Our own script averages the atoms' charges, and gives any maximum of the density on a bond between two like atoms of a non-metal or metalloid to those atoms.", "Electrons between the atoms, as in an electride, count as an atom's unless the density has a maximum there.", "The remaining notes are on the crystal's structure and ground state.", "The crystal's structure is within 0.1 Å of space group Amm2."], "structure": {"cell": {"a": 4.015, "b": 4.047, "c": 10.428, "beta": 100.92}, "sites": [["Ag", "1a", 0, 0, 0], ["Ag", "1a", 0.1954, 0, 0.3935], ["Ag", "1a", 0.3947, 0, 0.7895], ["Ag", "1a", 0.6009, 0, 0.2025], ["Ag", "1b", 0.2931, 0.5, 0.5852], ["Ag", "1b", 0.4984, 0.5, 0.9968], ["Ag", "1b", 0.8943, 0.5, 0.7884], ["Al", "1a", 0.799, 0, 0.5979], ["Al", "1b", 0.0945, 0.5, 0.1888], ["Al", "1b", 0.6963, 0.5, 0.3943]], "relaxed_in": "r²SCAN", "starting_structure": "a calculated one from the Alexandria database"}, "values": {"mean_charges_e": {"Ag": -0.37, "Al": 0.86}, "charges_of_unlike_sites_e": {"Ag1": -0.2, "Ag2": -0.69, "Ag3": -0.2, "Ag4": -0.56, "Ag5": -0.57, "Ag6": -0.19, "Ag7": -0.19, "Al1": 0.92, "Al2": 0.93, "Al3": 0.74}, "mean_basin_volumes_Å3": {"Ag": 18.4, "Al": 12.5}}, "ground_state": {"method": "r²SCAN", "program": "our DFT code", "energy_above_hull_meV_per_atom": 39, "magnetic_order": "none"}, "notes_on_the_results": {"notes": ["The remaining notes are on the crystal's structure and ground state.", "Another structure of this formula, one from Alexandria in space group C2/m, lies 11 meV per atom below the crystal."]}, "run_times": {"this_property": ["Our DFT code, r²SCAN single point with Bader charges (10 atoms, 528 k-points): 21 s on 16 vCPUs (AMD EPYC)."]}}